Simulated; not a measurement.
{"step": "Co(acac)* → Co* + acac*", "abbreviations": {"acac": "acetylacetonate, C5H7O2"}, "face": "CoAl(110)", "about": "Part of a network of reactions for the thermal atomic layer deposition of CoAl on itself. The slab was cut from the crystal at rev-vdW-DF2's lattice (a = 2.839 Å), and is 6.2 Å thick, with its lowest 50% of atoms held and Al and Co outermost. It's the face that NiAl and RhAl have lowest in rev-vdW-DF2, and its surface energy is 5% above that of CoAl's own lowest, (210), at the middle of the film's range of chemical potentials. In rev-vdW-DF2's tests of this slab with Cl, CO and an adatom, a finer k-mesh than the energies' moved an energy of adsorption by up to 0.02 eV (0.8%), a wider cell (where the site was the same) by 0.006 eV (0.3%), and more held layers by 0.04 eV (1.9%), where the percentages are of those energies' mean size. The clean slab has no moment in rev-vdW-DF2, but r²SCAN+rVV10 has a magnetic state that is 41 meV an atom lower, which isn't used.", "method": "Plane-wave PAW DFT in our DFT code. rev-vdW-DF2 made the structures and vibrations, from starts that learned potentials proposed, and r²SCAN+rVV10, optB88-vdW and RPBE are single points on those structures. optB88-vdW is close kin to rev-vdW-DF2, so their agreement shows little, and RPBE has no dispersion, so it binds large fragments too weakly. A star marks what is adsorbed. Each fragment is alone in its cell on a clean face, where a film that grows is crowded and rough. Energies are electronic, with no zero-point energy unless they say so. The slab is Al32Co32, with its lowest 32 atoms held, in a cell of 0.91 nm² by 25 Å, with a dipole correction. Its k-mesh is 2×2 shifted for structures and 3×3 shifted for energies, which are extrapolated from a Gaussian smearing of 0.2 eV. Each energy had a search for lower electronic states. rev-vdW-DF2's also tested for a magnet, and the other methods have spin only where it found one. Wavenumbers are with the slab held still, so by the reduced mass the stretch of a bond to one of its atoms is too low, by up to about half where that atom is much the lighter. Reactants and products are each at their lowest found, and apart, from runs that aren't among those timed here. Atoms count as bonded within 1.22 times the sum of their covalent radii plus 0.1 Å, and hollows of different stacking aren't told apart.", "search": "The learned potential PET-MAD began 32 scans, and refined the lowest, which it also tried at 24 other places. Another learned potential climbed from 32 copies of the lowest tops. DFT tried 3 of the lowest paths, and a lower one may exist. Moves between sites and conformers are taken to be faster than the step. One calculator jumped between all these structures, which is the likely cause of any warning on its trajectory's energy.", "known_errors": ["Against 15 barriers of small molecules on Ru, Rh, Ir and NiAl, derived from measurements (three are those of functionals that match molecular beams, one of them RPBE), the mean absolute error was 0.41 eV (46% of the mean size) in rev-vdW-DF2, 0.50 (55%) in r²SCAN+rVV10, 0.35 (39%) in optB88-vdW and 0.16 (18%) in RPBE. On average rev-vdW-DF2 put the 7 from the gas 0.56 eV (77%) too low, the 5 splittings on the surface 0.29 eV (31%) too low and the 3 recombinations 0.28 eV (22%) too high. In rev-vdW-DF2, 29 differences between them of over 0.2 eV (0.87 on average) were 58% off, and 86% had the right sign. So rev-vdW-DF2 missed our pass mark (0.2 eV and 25%, with differences under 50% off and 85% right in sign). RPBE met it. Trends between faces are barely tested. No measured case had a halogen, a precursor or a large ligand, or was on Mo or a silicide.", "In all 26 whole reactions that were checked against tabulated enthalpies (of metal halides, carbonyls and RuO₄), all four methods put the way from the gaseous precursor to the film too far uphill, by a mean 1.6 to 1.9 eV a molecule (47% to 57% of the mean size). Their spread doesn't show this error, and how it's shared among the steps is unknown.", "A random 162 steps were searched again on PET-MAD alone, about three times as hard and from another seed. In rev-vdW-DF2 its top was over 0.1 eV lower (about 14% of a typical barrier) in 24, and that much higher in 11. Only 10 of the lower ones were converged saddles that lead to the products, and those were at most 0.5 eV lower.", "As a test of the program alone, VASP made r²SCAN+rVV10 single points on the same structures for 1099 steps of smaller fragments without spin. Its barriers differed from our DFT code's by a mean 0.004 eV (0.6% of their mean size), and by at most 0.03."], "outcome": "The top is a saddle that was converged on DFT's forces, with a negative curvature along its mode. DFT relaxations from its two sides gave the structures before and after it. Those could stop at 0.05 eV/Å, so either may be a shelf and no true minimum. It's the highest point of a path of several stages, not all of which DFT followed.", "top_above_the_reactants_eV": {"rev-vdW-DF2": 0.97, "optB88-vdW": 0.83, "RPBE": 0.73}, "reaction_energy_eV": {"rev-vdW-DF2": 0.01, "optB88-vdW": 0.07, "RPBE": 0.2, "signs": "too near zero to tell"}, "rates": {"about": "By transition-state theory, at kT/h over the highest in free energy of the top and the two sides, with no tunnelling, diffusion or count of equivalent paths. Where two fragments meet, a constant is per site, and is to be multiplied by both coverages. The adsorbate's atoms vibrate harmonically on a rigid slab, with imaginary modes and those under 50 cm⁻¹ raised to that, which understates the entropy of what is loosely bound.", "°C": [200, 300, 400], "forward": {"rev-vdW-DF2_zero_point_change_to_the_top_eV": -0.01, "rev-vdW-DF2_prefactor_over_the_top_at_300_°C_per_s": "4.0e+13", "log10_rate_constant_per_s": {"rev-vdW-DF2": [3.3, 5.2, 6.4], "r²SCAN+rVV10": [0.7, 3.0, 4.6], "optB88-vdW": [4.8, 6.4, 7.5], "RPBE": [5.9, 7.3, 8.3], "range": [5.2, 4.3, 3.7], "range_without_RPBE": [4.1, 3.4, 2.9]}}, "backward": {"rev-vdW-DF2_zero_point_change_to_the_top_eV": 0.0, "rev-vdW-DF2_prefactor_over_the_top_at_300_°C_per_s": "1.5e+14", "log10_rate_constant_per_s": {"rev-vdW-DF2": [3.8, 5.7, 7.0], "r²SCAN+rVV10": [2.0, 4.2, 5.7], "optB88-vdW": [6.0, 7.5, 8.5], "RPBE": [8.4, 9.5, 10.2], "range": [6.4, 5.3, 4.5], "range_without_RPBE": [4.0, 3.3, 2.8]}}}, "in_rev-vdW-DF2": {"apart": {"Co(acac)*": "Co to 2 Al and 2 Co; C to 1 Co (×2); O to 2 Al and 1 Co", "Co*": "Co to 2 Al and 2 Co", "acac*": "C to 1 Co (×2); O to 1 Al and 1 Co (×2); C to 1 Al and 1 Co"}, "along_the_path": {"before": {"eV_against_the_top_on_the_structures_mesh": -0.04, "parting_Co1–O15_Å": 2.03, "bonded": "Co to 2 Al and 2 Co; O to 1 Al and 1 Co; O to 1 Al"}, "top": {"eV_against_the_top_on_the_structures_mesh": 0.0, "parting_Co1–O15_Å": 2.41, "bonded": "Co to 2 Al and 2 Co; O to 1 Al and 1 Co; O to 1 Al"}, "after": {"eV_against_the_top_on_the_structures_mesh": -0.43, "parting_Co1–O15_Å": 3.32, "bonded": "Co to 2 Al and 2 Co; O to 2 Al and 1 Co (×2); C to 1 Co"}}, "at_the_top": {"bonds_to_the_slab_Å": {"Co1–Co(s)": [2.21, 2.23], "Co1–Al(s)": [2.52, 2.55], "O7–Al(s)": [1.92], "O7–Co(s)": [2.1], "O15–Al(s)": [1.96]}, "own_bonds_Å": {"C2–C6": 1.49, "C6–O7": 1.33, "C6–C8": 1.39, "C8–C10": 1.4, "C10–C11": 1.5, "C10–O15": 1.3}, "bader_charge_e": -1.44, "bader_charges_e": {"Co1": -0.3, "C2": 0.0, "C6": 0.61, "O7": -1.35, "C8": -0.02, "C10": 0.7, "C11": 0.02, "O15": -1.29}, "work_function_eV": {"clean": 5.0, "with_it": 3.5}, "d_band_centre_of_the_bonded_atoms_when_clean_eV": -0.72, "moment_of_the_cell_μB": 4.23, "largest_move_of_a_slab_atom_Å": 0.21, "wavenumbers_cm-1": "65i 54 63 81 111 126 140 151 173 178 192 230 242 274 380 432 472 495 599 630 796 918 922 981 992 1001 1004 1151 1250 1292 1337 1346 1369 1393 1409 1414 1449 1519 2819 2918 2937 2982 3030 3042 3106"}}, "doubts": ["Some of these results are doubtful; see the notes after them."], "notes_on_the_results": {"doubts": ["Co(acac)* has a moment, but r²SCAN+rVV10 would make the whole slab a magnet. So that method ran without spin, and its energy includes rev-vdW-DF2's change with spin, of -0.55 eV.", "Co(acac)* had the program's warning on its electronic state: lower energy magnetic state.", "Co* has a moment, but r²SCAN+rVV10 would make the whole slab a magnet. So that method ran without spin, and its energy includes rev-vdW-DF2's change with spin, of -0.68 eV.", "Co* has a moment in RPBE that differs from rev-vdW-DF2's by over 2 μB, so that energy may include the slab's own magnetism.", "Co* had the program's warning on its electronic state: unconfirmed state.", "The top has a moment, but r²SCAN+rVV10 would make the whole slab a magnet. So that method ran without spin, and its energy includes rev-vdW-DF2's change with spin, of -0.66 eV.", "The top has a moment in RPBE that differs from rev-vdW-DF2's by over 2 μB, so that energy may include the slab's own magnetism."]}, "run_times": ["a search for a fragment's poses with the learned potential PET-MAD (79 atoms): 1,433 s on 16 vCPUs (AMD EPYC).", "a search for a step's saddles with the learned potential PET-MAD (79 atoms): 2,056 s on 16 vCPUs (AMD EPYC).", "rev-vdW-DF2 search for a saddle and its ends in our DFT code, with the learned potential PET-MAD choosing the steps, 2 runs (79 atoms): 815 to 1,008 s each on 16 vCPUs (AMD EPYC).", "rev-vdW-DF2 relaxation of a slab in our DFT code (64 atoms): 17 s on 16 vCPUs (AMD EPYC).", "rev-vdW-DF2 single point on a slab in our DFT code, with a search for lower electronic states, 4 runs (64 to 79 atoms): 11 to 336 s each on 16 vCPUs (AMD EPYC).", "r²SCAN+rVV10 single point on a slab in our DFT code, with a search for lower electronic states, 2 runs (64 to 79 atoms): 66 to 150 s each on 16 vCPUs (AMD EPYC).", "optB88-vdW single point on a slab in our DFT code, with a search for lower electronic states, 2 runs (64 to 79 atoms): 23 to 287 s each on 16 vCPUs (AMD EPYC).", "RPBE single point on a slab in our DFT code, with a search for lower electronic states, 2 runs (64 to 79 atoms): 18 to 393 s each on 16 vCPUs (AMD EPYC).", "searches for saddles and their ends with a learned potential, and not DFT (79 atoms): 19 s on one shared H100.", "rev-vdW-DF2 force constants of an adsorbate by finite differences in our DFT code, 3 runs (79 atoms): 448 to 556 s each on 16 vCPUs (AMD EPYC)."]}